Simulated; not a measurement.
{"material": "amorphous Si₅₅H₃₃C₁₂ at 1.803 g/cm³", "family": "covalent amorphous films", "design": {"base": "Si", "second": "H", "second_percent": 33, "third": "C", "third_percent": 12, "fourth": null, "fourth_percent": 0, "packing": 82}, "nominal_atomic_percent": {"C": 12.0, "H": 33.0, "Si": 55.0}, "method": "One cell of this glass, which learned potentials quenched from the melt and DFT then relaxed. One cell's values scatter about the glass's. Springs hindered gas molecules from forming while it was hot, and where there is Si they also hinder any O from bonding to C or H. The density is an input. So fast a quench leaves far more dangling bonds than a real film has, and the composition may really crystallise or unmix. VASP then calculated the cells in r²SCAN+rVV10 at one k-point, without spin. A cell counts as relaxed if no force is over 0.15 eV/Å. A learned potential proposes how the ions follow a strain or a field, and directions in which it slides are pinned. That can leave one cell's modulus a fifth too high. The moduli are Voigt's averages, an upper bound. Neighbours are counted within 0.4 Å of the sum of their covalent radii but not across four-membered rings, and their means are over the atoms other than hydrogen. The mean bond length averages each kind of bond's median, and leaves out bonds to hydrogen. The formation energy is from the elements' crystals and molecules, whose runs had their own cutoff and k-meshes, with no correction. The electrons' responses are plain r²SCAN's. The spectrum is of independent electrons on a finer mesh, with the empty bands raised by HSE06's shift. The index is at 633 nm, from ε∞ in a finite field, with that spectrum's dispersion. A defect's absorption can pull a cell's index below √ε∞.", "check_against_measurements": {"summary": "Against measurements on deposited films, at their measured densities, this method's mean error, and its root-mean-square error in a change, were: Young's modulus 15% high and 31% (9 cases, and 4 with no value); index 31% high and 76% (10 cases, and 7 with no value); dielectric constant κ 4% low and 23% (13 cases, and 1 with no value). Over amorphous materials of all sorts, they were 1% high and 2% for 50 bond lengths, and 1% high and 13% for 53 coordination numbers. The index did no better than predicting no change. No formation energy or thermal conductivity was compared.", "properties": {"Young's modulus": {"bar": "missed, with an error in a change of 31%, against a bar of 22% and 143% for predicting no change", "least_change_taken_as_resolved": "37%"}, "dielectric constant κ": {"bar": "missed, with an error in a change of 23%, against a bar of 15% and 40% for predicting no change", "least_change_taken_as_resolved": "27%"}, "mean bond length": {"bar": "missed, with an error in a change of 2.7% among films, against a bar of 2% and 22% for predicting no change", "least_change_taken_as_resolved": "4%"}, "mean coordination number": {"bar": "missed, with an error in a change of 13% (15% among films), against a bar of 10% and 69% for predicting no change", "least_change_taken_as_resolved": "17%"}}, "failed": {"refractive index": "an error in a change of 76%, against a bar of 3.5% and 18% for predicting no change"}}, "caution": "Some of these results are doubtful; see the notes after them.", "atoms_in_the_cell": {"C": 16, "H": 44, "Si": 73}, "density_g_per_cm3": 1.803, "youngs_modulus_gpa": 56.374, "mean_coordination": 3.955, "mean_bond_length_angstrom": 2.302, "formation_energy_ev_per_atom": 0.127, "pressure_gpa": -2.033, "bulk_modulus_gpa": 32.06, "shear_modulus_gpa": 23.354, "failures": [], "structure_from_the_learned_potential": {"cubic_cell_side_angstrom": 12.818, "positions_angstrom": {"C": [[9.463, 5.097, 7.477], [4.532, 5.298, 2.79], [5.952, 6.477, 10.143], [10.797, 8.976, 1.88], [12.711, 5.267, 8.205], [2.222, 5.942, 6.183], [5.541, 5.669, 1.697], [8.505, 6.29, 5.435], [7.046, 9.422, 11.857], [1.173, 8.003, 11.065], [4.265, 4.865, 8.165], [9.569, 8.243, 2.393], [0.863, 7.093, 2.684], [8.166, 10.462, 12.073], [1.227, 4.772, 8.788], [8.196, 5.528, 6.72]], "H": [[12.622, 7.121, 2.938], [6.408, 6.971, 9.282], [0.947, 7.652, 10.059], [11.362, 8.365, 1.174], [10.541, 9.909, 1.372], [7.584, 4.656, 6.464], [5.103, 7.086, 10.465], [9.804, 5.897, 8.137], [7.582, 6.143, 7.385], [7.595, 6.71, 5.0], [12.505, 6.311, 8.456], [5.878, 7.787, 6.844], [3.087, 11.5, 2.743], [9.827, 7.258, 2.787], [10.05, 7.303, 12.485], [1.832, 5.003, 5.792], [3.11, 6.208, 5.606], [8.964, 5.632, 4.694], [6.251, 4.459, 4.748], [1.468, 6.708, 5.992], [4.95, 5.325, 7.437], [6.957, 8.752, 12.72], [6.426, 6.133, 2.145], [2.22, 7.8, 11.29], [10.271, 4.919, 6.759], [8.392, 8.7, 7.028], [0.561, 7.428, 11.765], [3.585, 4.987, 2.339], [12.697, 5.189, 7.116], [11.866, 4.679, 8.568], [0.801, 4.249, 4.25], [9.131, 9.95, 12.168], [4.307, 6.179, 3.403], [9.195, 7.113, 5.622], [11.465, 9.236, 2.703], [7.313, 8.795, 11.001], [9.082, 8.799, 3.199], [11.546, 8.079, 7.42], [9.351, 6.323, 10.412], [5.118, 6.421, 1.019], [6.683, 6.447, 10.951], [1.37, 6.46, 3.414], [8.829, 8.094, 1.605], [0.974, 6.628, 1.701]], "Si": [[7.919, 11.646, 0.78], [8.441, 11.59, 3.082], [3.922, 9.872, 9.651], [11.871, 3.241, 0.837], [1.271, 10.196, 4.622], [2.64, 5.843, 8.014], [5.205, 10.722, 7.912], [10.037, 4.258, 2.037], [3.552, 2.759, 5.117], [0.328, 1.009, 7.278], [2.941, 8.321, 8.065], [4.022, 8.732, 2.454], [1.804, 12.042, 7.913], [1.588, 2.856, 8.416], [1.484, 10.263, 0.724], [5.93, 2.414, 2.224], [10.557, 10.974, 6.459], [5.315, 1.577, 8.401], [1.299, 9.851, 7.022], [4.752, 1.387, 10.729], [1.384, 3.027, 1.42], [10.903, 0.119, 7.752], [8.53, 4.44, 0.18], [5.185, 3.894, 3.879], [10.616, 12.17, 9.956], [10.521, 11.87, 4.267], [12.816, 12.021, 3.753], [8.386, 10.155, 6.702], [0.483, 12.321, 1.456], [4.006, 12.613, 7.274], [9.481, 2.127, 2.722], [5.012, 9.572, 4.407], [1.478, 2.969, 3.897], [3.79, 3.134, 7.507], [0.963, 4.51, 10.677], [11.551, 0.889, 0.368], [5.383, 4.743, 9.727], [7.535, 1.048, 3.28], [0.701, 9.812, 11.301], [1.666, 8.792, 2.689], [9.227, 3.458, 8.388], [6.087, 12.493, 11.468], [5.551, 11.996, 0.951], [11.908, 9.497, 7.729], [4.781, 8.783, 6.623], [7.396, 11.36, 8.418], [2.695, 0.504, 11.433], [3.988, 10.202, 0.652], [9.386, 1.652, 6.874], [7.175, 3.106, 9.587], [11.524, 10.028, 10.023], [4.34, 0.742, 2.215], [7.277, 0.629, 7.303], [10.457, 2.911, 10.364], [9.168, 0.872, 0.559], [2.316, 0.89, 0.965], [3.317, 11.194, 4.185], [4.717, 3.607, 11.678], [11.631, 4.497, 11.624], [7.068, 10.703, 4.779], [4.17, 0.466, 4.898], [1.19, 2.05, 10.587], [8.524, 2.53, 11.63], [11.833, 1.111, 10.891], [9.816, 6.012, 11.793], [0.076, 1.292, 4.906], [8.253, 11.755, 10.651], [6.468, 0.15, 5.174], [10.514, 1.381, 4.703], [2.159, 11.351, 10.18], [6.21, 4.201, 0.674], [5.307, 10.192, 11.516], [2.462, 3.937, 12.305]]}}, "structure_relaxed_by_dft": {"cubic_cell_side_angstrom": 12.818, "positions_angstrom": {"C": [[9.443, 5.092, 7.511], [4.462, 5.301, 2.737], [5.995, 6.453, 10.14], [10.863, 9.117, 1.823], [12.684, 5.346, 8.222], [2.243, 5.934, 6.179], [5.472, 5.678, 1.637], [8.515, 6.252, 5.449], [7.055, 9.396, 11.812], [1.181, 7.992, 11.043], [4.262, 4.861, 8.17], [9.685, 8.349, 2.408], [0.909, 7.089, 2.579], [8.173, 10.439, 12.087], [1.202, 4.824, 8.799], [8.186, 5.426, 6.69]], "H": [[12.64, 7.097, 2.691], [6.512, 6.915, 9.292], [1.002, 7.622, 10.028], [11.345, 8.562, 1.012], [10.56, 10.09, 1.418], [7.673, 4.505, 6.377], [5.144, 7.097, 10.4], [9.713, 5.927, 8.166], [7.475, 5.963, 7.332], [7.609, 6.629, 4.959], [12.503, 6.397, 8.481], [5.924, 7.806, 6.853], [3.087, 11.443, 2.727], [9.98, 7.343, 2.726], [10.033, 7.242, 12.538], [1.845, 4.987, 5.809], [3.144, 6.171, 5.601], [9.061, 5.644, 4.719], [6.23, 4.515, 4.728], [1.496, 6.706, 5.965], [4.94, 5.319, 7.425], [6.956, 8.689, 12.649], [6.342, 6.179, 2.085], [2.228, 7.815, 11.31], [10.287, 4.943, 6.825], [8.397, 8.732, 7.092], [0.545, 7.414, 11.727], [3.529, 4.932, 2.29], [12.665, 5.27, 7.129], [11.835, 4.772, 8.602], [0.775, 4.256, 4.279], [9.143, 9.923, 12.165], [4.187, 6.186, 3.33], [9.142, 7.111, 5.705], [11.619, 9.316, 2.59], [7.339, 8.804, 10.932], [9.267, 8.859, 3.285], [11.526, 8.105, 7.377], [9.379, 6.314, 10.408], [5.041, 6.398, 0.925], [6.684, 6.428, 10.99], [1.33, 6.461, 3.371], [8.877, 8.234, 1.677], [1.151, 6.623, 1.616]], "Si": [[7.929, 11.576, 0.83], [8.417, 11.596, 3.115], [3.895, 9.907, 9.634], [11.843, 3.204, 0.867], [1.237, 10.184, 4.617], [2.645, 5.871, 8.021], [5.213, 10.746, 7.913], [10.006, 4.256, 2.043], [3.552, 2.788, 5.118], [0.299, 1.002, 7.288], [2.951, 8.337, 8.055], [4.039, 8.795, 2.474], [1.781, 12.03, 7.93], [1.551, 2.871, 8.424], [1.455, 10.261, 0.676], [5.943, 2.433, 2.246], [10.579, 10.984, 6.495], [5.232, 1.54, 8.382], [1.265, 9.84, 7.03], [4.758, 1.372, 10.715], [1.345, 2.993, 1.453], [10.887, 0.113, 7.791], [8.505, 4.404, 0.16], [5.156, 3.941, 3.866], [10.672, 12.072, 9.971], [10.489, 11.884, 4.296], [12.784, 12.012, 3.761], [8.395, 10.187, 6.758], [0.46, 12.292, 1.456], [3.964, 12.595, 7.226], [9.45, 2.114, 2.714], [5.036, 9.584, 4.443], [1.467, 2.977, 3.93], [3.755, 3.134, 7.502], [0.955, 4.566, 10.683], [11.562, 0.847, 0.371], [5.38, 4.726, 9.731], [7.524, 1.046, 3.351], [0.632, 9.809, 11.239], [1.657, 8.818, 2.664], [9.25, 3.448, 8.438], [6.08, 12.486, 11.467], [5.556, 12.011, 0.943], [11.897, 9.493, 7.812], [4.815, 8.791, 6.648], [7.39, 11.402, 8.467], [2.715, 0.487, 11.461], [3.992, 10.216, 0.622], [9.386, 1.664, 6.905], [7.2, 3.051, 9.641], [11.297, 9.802, 10.134], [4.344, 0.757, 2.248], [7.264, 0.68, 7.368], [10.48, 2.854, 10.386], [9.192, 0.809, 0.616], [2.3, 0.865, 1.002], [3.291, 11.18, 4.183], [4.705, 3.573, 11.668], [11.618, 4.45, 11.65], [7.072, 10.723, 4.831], [4.185, 0.51, 4.847], [1.202, 2.03, 10.611], [8.571, 2.448, 11.677], [11.87, 1.051, 10.896], [9.807, 5.977, 11.795], [0.062, 1.28, 4.905], [8.27, 11.778, 10.682], [6.461, 0.17, 5.246], [10.489, 1.396, 4.706], [2.119, 11.357, 10.206], [6.194, 4.193, 0.66], [5.315, 10.178, 11.479], [2.415, 3.863, 12.294]]}}, "notes_on_the_results": {"known_limit": "A later test found that the cells of amorphous Si₅₅H₃₃C₁₂ at 1.803 g/cm³ (a packing of 82) have partly unmixed. On average, Si is 95% of the atoms in a cell's richer half and 26% in the other, where a random mix would give about 62% and 48%. The means over the cells may therefore depend on their size, and needn't be a uniform film's. "}, "run_times": ["melt and quenches on learned NEPs in LAMMPS, and an anneal on PET-MAD-S 1.6, 6 runs (127 to 133 atoms): 5,461 to 6,520 s each on 4 vCPUs (AMD EPYC).", "r²SCAN+rVV10 relaxation in VASP, 6 runs (127 to 133 atoms): 560 to 2,301 s each on 16 vCPUs (AMD EPYC, Intel Xeon).", "r²SCAN response to a field in VASP, with no result, 3 runs: 75 to 118 s each on 16 vCPUs (AMD EPYC, Intel Xeon).", "r²SCAN+rVV10 elastic constants in VASP, 6 runs (127 to 133 atoms): 849 to 2,560 s each on 16 vCPUs (AMD EPYC, Intel Xeon).", "HSE06 levels in VASP, 4 runs (127 to 133 atoms): 121 to 792 s each on 16 vCPUs (AMD EPYC).", "r²SCAN optical spectrum in VASP, 4 runs (127 to 133 atoms): 555 to 1,200 s each on 16 vCPUs (AMD EPYC, Intel Xeon).", "r²SCAN response to a field in VASP (127 atoms): 2,086 s on 16 vCPUs (AMD EPYC).", "r²SCAN+rVV10 force constants in VASP (127 atoms): 851 s on 16 vCPUs (AMD EPYC)."]}